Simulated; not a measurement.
{"formula": "PdSe2", "space_group": "Pbca", "property": "lattice thermal conductivity", "of": {"temperature_K": 300}, "method": {"name": "the phonons' Boltzmann equation with three-phonon, four-phonon and isotope scattering but none by electrons, and wave-like tunnelling between branches, on forces from r²SCAN+rVV10", "program": "The DFT code, phono3py 4.13 and FourPhonon 1.3, with our own scripts for the force constants", "known_error": "In our test of r²SCAN+rVV10 near 300 K on 14 crystals of layers or chains, and none of molecules, it was typically a factor of 1.4 from the measured value, and mostly too high. None of those was a metal or a magnet, or held hydrogen."}, "notes": ["The conductivity is a mean over directions, for the perfect lattice as it is at 0 K, whether or not that survives to this temperature.", "The force constants were fitted to the forces in 118 randomly displaced supercells, without the long-range forces of Born charges, which need a gap.", "Across weak bonds the value is the least sure: in three layered crystals, other random supercells moved it by 11 to 24%, and the ratio of the best direction to the worst by up to 37%.", "The strongest bonds set the cubic forces' share, which says little of a loosely held atom.", "The carriers' medians are weighted by the heat that each mode carries, and that of the free path needn't be the product of the other two. These medians follow whichever modes still carry the heat, so more scattering can raise them.", "The carriers' speed along a direction is only its part that way, and the figures that name no direction are of the mean.", "Branches are counted from the lowest at each wavevector.", "The phonons' mesh has 693 wavevectors, and a listed mode's share of the heat is that of all its equivalent wavevectors together. The modes nearest Γ also stand for the longer waves that the mesh misses, so their shares, and those of the lowest frequencies, depend on the mesh.", "Tunnelling between branches is in the conductivity, and is left out of the shares of the heat and of the medians. Tunnelling isn't calculated again for any figure in grains, with one isotope or without four-phonon scattering.", "The grains' walls are taken to scatter every phonon.", "The heat capacity and the diffusivity too are the vibrations' alone.", "The supercells' electrons are smeared by 0.2 eV, which weakens any anomaly that comes from the Fermi surface.", "Wavevectors q are in the reciprocal axes of the conventional cell.", "The remaining notes are on the crystal's structure and ground state.", "A real form can lie above another if it is made at high pressure or temperature. DFT can also misrank two forms, as r²SCAN puts rutile above anatase, and hcp Co above bcc."], "caution": "Some of these results are doubtful; see the notes after them.", "structure": {"cell": {"a": 5.772, "b": 5.898, "c": 7.707}, "sites": [["Pd", "4a", 0, 0, 0], ["Se", "8c", 0.1116, 0.1186, 0.4063]], "relaxed_in": "r²SCAN+rVV10", "starting_structure": "a measured one from the Crystallography Open Database"}, "values": {"conductivity_W_per_m_K": 9.1, "conductivity_by_axis_W_per_m_K": {"a": 11, "b": 15, "c": 1.2}, "isotopically_pure_conductivity_W_per_m_K": 9.4, "conductivity_in_100_nm_grains_W_per_m_K": 5.7, "lattice_thermal_diffusivity_mm2_per_s": 5.1, "isochoric_heat_capacity_MJ_per_m3_K": 1.79, "heat_carriers": {"median_free_path_nm": 46, "median_speed_km_per_s": 2.2, "median_lifetime_ps": 20, "percent_of_heat_capacity_that_carries_half_the_heat": 2.6}, "heat_carriers_along_the_best_direction": {"median_speed_km_per_s": 2.0, "median_lifetime_ps": 19, "percent_of_heat_capacity_that_carries_half_the_heat": 1.6}, "heat_carriers_along_the_worst_direction": {"median_speed_km_per_s": 0.96, "median_lifetime_ps": 44, "percent_of_heat_capacity_that_carries_half_the_heat": 0.24}, "frequency_below_which_heat_is_carried_cm-1": {"50%": 45, "90%": 157}, "percent_of_heat_by_frequency_cm-1": {"0 to 20": 12, "20 to 40": 32, "40 to 60": 18, "60 to 80": 14, "80 to 100": 4, "100 to 120": 6, "120 to 140": 2, "140 to 160": 2, "160 to 180": 3, "180 to 200": 3, "over 200": 3}, "percent_of_heat_by_branch": {"1": 10, "2": 18, "3": 15, "4": 11, "5": 11, "6": 8, "7 to 36": 27}, "modes_that_carry_the_most_heat": [{"branch": 4, "at": "q = (1/11, 1/9, 1/7)", "equivalent_wavevectors": 8, "frequency_cm-1": 40, "speed_km_per_s": 4.4, "lifetime_ps": 44, "percent_of_heat": 2.6}, {"branch": 3, "at": "q = (0, 1/9, 1/7)", "equivalent_wavevectors": 4, "frequency_cm-1": 34, "speed_km_per_s": 4.9, "lifetime_ps": 59, "percent_of_heat": 2.5}, {"branch": 2, "at": "q = (1/11, 0, 1/7)", "equivalent_wavevectors": 4, "frequency_cm-1": 16, "speed_km_per_s": 2.6, "lifetime_ps": 190, "percent_of_heat": 2.1}, {"branch": 2, "at": "q = (1/11, 0, 0)", "equivalent_wavevectors": 2, "frequency_cm-1": 14, "speed_km_per_s": 2.8, "lifetime_ps": 340, "percent_of_heat": 2.1}, {"branch": 4, "at": "q = (1/11, 1/9, 0)", "equivalent_wavevectors": 4, "frequency_cm-1": 39, "speed_km_per_s": 4.6, "lifetime_ps": 51, "percent_of_heat": 1.8}, {"branch": 3, "at": "q = (0, 1/9, 0)", "equivalent_wavevectors": 2, "frequency_cm-1": 33, "speed_km_per_s": 5.1, "lifetime_ps": 56, "percent_of_heat": 1.5}, {"branch": 2, "at": "q = (0, 1/9, 0)", "equivalent_wavevectors": 2, "frequency_cm-1": 18, "speed_km_per_s": 2.8, "lifetime_ps": 190, "percent_of_heat": 1.5}, {"branch": 2, "at": "q = (1/11, 1/9, 1/7)", "equivalent_wavevectors": 8, "frequency_cm-1": 27, "speed_km_per_s": 3.0, "lifetime_ps": 52, "percent_of_heat": 1.4}], "heat_capacity_weighted_anharmonic_linewidth_percent_of_frequency": 0.81, "cubic_forces_at_classical_thermal_displacements_percent_of_harmonic": 17, "four_phonon_percent_of_heat_carrying_phonons_scattering": 14, "tunnelling_percent_of_conductivity": 1}, "measured": ["Measured on PdSe2 (Pbca): thermal conductivity 25.35 W/(m K) (nanostructure, 7.2 nm, in the basal plane, 295 K, micro-Raman thermometry).", "Measured on PdSe2 (Pbca): thermal conductivity 9.4 W/(m K) (nanostructure, 9.6 nm, in the basal plane, 295 K, suspended thermal bridge)."], "ground_state": {"method": "r²SCAN+rVV10", "program": "dft", "energy_above_hull_meV_per_atom": 9, "magnetic_order": "none"}, "notes_on_the_results": {"notes": ["In r²SCAN+rVV10 the crystal has no gap, or one of under 0.1 eV. Heat that electrons carry, which is most of a good metal's, is left out, and so is their scattering of phonons. In our test, InAs, InSb and black phosphorus, whose calculated gaps are under 0.1 eV, came within 13% of their measured conductivities. Cu, TiC and θ-TaN came within 15% of the lattice's part in published calculations that have that scattering, but W was 4 times as high. Al was about 2 to 3.5 times as high as published even without it.", "The conductivity would be 20% higher without four-phonon scattering, and 4% lower in the relaxation-time approximation.", "Our own correction for the longest sound waves, which phono3py's mesh samples poorly, gives 8% of the conductivity.", "A separate calculation of its harmonic spectrum, by frozen waves, found no imaginary mode at its own wavevectors.", "The remaining notes are on the crystal's structure and ground state.", "The crystal lies 9 meV per atom above another structure of this formula, one built by analogy with a form of PtSe₂, in space group P-3m1.", "The ground state's bands, in r²SCAN+rVV10, touch or overlap only slightly, and that functional can close a real gap."]}, "run_times": {"this_property": ["Drawing of randomly displaced supercells: 1 s on 4 vCPUs (AMD EPYC).", "r²SCAN+rVV10 single point, 122 runs: from 31 s (36 atoms, 3×3×3 k-mesh) to 6.4 min (60 atoms, 36 k-points) on 16 vCPUs, summing to 3.7 h.", "phono3py and FourPhonon, phonon Boltzmann transport with three-phonon scattering and randomly sampled four-phonon processes, after a fit of force constants to given forces (12 atoms, 693 three-phonon q-points): 4.2 min on 16 vCPUs (AMD EPYC).", "Together these used 60 vCPU-hours."]}}